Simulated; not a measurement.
{"material": "amorphous Nb₆₀La₃₄Ti₆ oxide", "family": "optical oxide films and glasses", "design": {"base": "Nb", "second": "La", "second_percent": 34, "third": "Ti", "third_percent": 6, "fourth": null, "fourth_percent": 0}, "nominal_atomic_percent": {"La": 10.86, "Nb": 19.17, "O": 68.05, "Ti": 1.92}, "method": "One cell of this glass, which learned potentials quenched from the melt and DFT then relaxed. One cell's values scatter about the glass's. Springs kept the hot anions from pairing. So fast a quench leaves more disorder than a real glass has, and the composition may really crystallise or unmix. VASP then calculated the cells in r²SCAN+rVV10 at one k-point, without spin. A cell counts as relaxed if no force is over 0.15 eV/Å. A learned potential proposes how the ions follow a strain or a field, and directions in which it slides are pinned. That can leave one cell's modulus a fifth too high. The moduli are Voigt's averages, an upper bound. Neighbours are counted within 1.32 times the cation's usual distance to its three nearest anions, and their means are over the cations. The mean bond length averages each kind of bond's median. The formation energy is from the elements' crystals and molecules, whose runs had their own cutoff and k-meshes, with no correction. The electrons' responses are plain r²SCAN's. The spectrum is of independent electrons on a finer mesh, with the empty bands raised by HSE06's shift. Tauc's line is fitted where α is 30,000 to 200,000 per cm, and no gap is given where it ends well below the cells' lowest transitions. The index is at 633 nm, from ε∞ in a finite field, with that spectrum's dispersion.", "check_against_measurements": {"summary": "Against measurements on dense films and bulk glasses of oxides and oxynitrides, this method's mean error, and its root-mean-square error in a change, were: density 1% low and 5% (45 cases); Young's modulus 18% low and 21% (29 cases); index 1% high and 3% (34 cases); dielectric constant κ 3% low and 37% (76 cases); Tauc gap 13% low and 23% (31 cases, and 1 with no value). Over amorphous materials of all sorts, they were 1% high and 2% for 50 bond lengths, and 1% high and 13% for 53 coordination numbers. No formation energy or thermal conductivity was compared.", "properties": {"density": {"bar": "met", "least_change_taken_as_resolved": "12%"}, "Young's modulus": {"bar": "missed, with an error in a change of 21% (23% among films), against a bar of 11% and 64% for predicting no change", "least_change_taken_as_resolved": "26%"}, "refractive index": {"bar": "missed, with an error in a change of 4.1% among films, against a bar of 3.5% and 19% for predicting no change", "least_change_taken_as_resolved": "7%"}, "dielectric constant κ": {"bar": "missed, with an error in a change of 37% (45% among films), against a bar of 15% and 90% for predicting no change", "least_change_taken_as_resolved": "57%"}, "Tauc gap": {"bar": "missed, with an error in a change of 23%, against a bar of 9% and 39% for predicting no change", "least_change_taken_as_resolved": "26%"}, "mean bond length": {"bar": "missed, with an error in a change of 2.7% among films, against a bar of 2% and 22% for predicting no change", "least_change_taken_as_resolved": "4%"}, "mean coordination number": {"bar": "missed, with an error in a change of 13% (15% among films), against a bar of 10% and 69% for predicting no change", "least_change_taken_as_resolved": "17%"}}}, "known_limit": "In the comparison with measurements, five of nine films with much La or Zr had a calculated κ of 1.6 to 1.8 times the measured one, though two of LaLuO₃ had a third too little. So a rise in κ that comes from adding either may not be real.", "atoms_in_the_cell": {"La": 11, "Nb": 19, "O": 68, "Ti": 2}, "density_g_per_cm3": 5.035, "youngs_modulus_gpa": 58.797, "mean_coordination": 6.094, "mean_bond_length_angstrom": 2.159, "formation_energy_ev_per_atom": -3.215, "static_dielectric_constant": 20.151, "refractive_index": 2.087, "tauc_gap_ev": 4.466, "bulk_modulus_gpa": 54.296, "shear_modulus_gpa": 22.28, "electronic_dielectric_constant": 4.179, "hse06_gap_between_levels_at_gamma_ev": 4.649, "failures": [], "structure_from_the_learned_potential": {"cubic_cell_side_angstrom": 11.423, "positions_angstrom": {"La": [[1.852, 10.858, 1.092], [8.139, 11.143, 5.536], [10.853, 3.072, 5.72], [1.662, 6.798, 5.895], [3.483, 1.623, 9.507], [9.816, 2.488, 0.581], [4.334, 3.102, 1.504], [4.619, 9.463, 4.15], [9.639, 6.102, 8.461], [5.165, 7.448, 0.127], [8.161, 8.54, 2.451]], "Nb": [[10.855, 6.224, 0.139], [7.157, 8.238, 7.03], [3.163, 9.136, 9.078], [1.133, 4.266, 2.417], [5.326, 11.322, 1.382], [8.846, 9.08, 10.549], [2.143, 7.556, 2.333], [7.433, 2.542, 3.248], [10.558, 0.3, 3.198], [2.81, 3.232, 5.259], [11.164, 9.255, 7.242], [8.96, 2.195, 8.489], [6.361, 3.966, 9.756], [2.138, 4.968, 10.495], [5.356, 5.761, 3.402], [5.972, 10.645, 9.301], [8.518, 5.513, 5.099], [4.911, 5.33, 6.583], [11.374, 0.344, 9.057]], "O": [[8.071, 3.828, 1.464], [5.631, 7.2, 6.917], [2.07, 8.509, 7.738], [6.765, 1.315, 4.375], [11.242, 0.735, 1.433], [1.317, 0.696, 10.199], [9.107, 3.845, 7.688], [6.226, 1.538, 1.654], [10.291, 7.619, 10.402], [10.287, 5.313, 5.72], [1.275, 6.391, 0.786], [5.711, 7.536, 3.585], [0.793, 11.106, 7.402], [6.34, 10.15, 2.47], [11.117, 4.366, 1.141], [2.429, 3.683, 9.258], [10.802, 1.819, 7.844], [8.234, 6.641, 6.637], [11.187, 7.408, 7.368], [9.434, 9.595, 6.78], [3.388, 5.93, 7.302], [8.124, 8.044, 8.722], [9.507, 9.74, 0.654], [5.947, 3.834, 3.076], [9.399, 5.082, 10.776], [0.409, 5.494, 9.884], [3.874, 11.082, 2.553], [7.533, 8.142, 0.054], [5.411, 10.274, 11.229], [1.517, 4.348, 5.882], [7.172, 9.016, 5.278], [9.47, 10.274, 3.481], [3.766, 1.008, 0.374], [9.872, 1.173, 10.002], [3.154, 10.659, 5.535], [2.26, 9.363, 10.63], [10.7, 10.006, 9.19], [4.269, 3.318, 6.4], [2.742, 7.929, 4.111], [4.02, 5.706, 2.083], [0.919, 8.838, 2.08], [8.97, 1.537, 2.56], [8.531, 3.602, 4.44], [6.754, 5.517, 10.654], [0.602, 9.365, 5.579], [1.824, 1.693, 5.643], [4.932, 8.532, 9.392], [6.455, 10.049, 7.55], [8.675, 6.699, 3.811], [3.838, 10.84, 8.691], [4.868, 3.376, 10.599], [10.193, 0.957, 4.954], [6.02, 4.467, 8.027], [0.963, 11.285, 3.662], [8.012, 1.206, 7.37], [6.471, 5.309, 5.188], [3.586, 8.467, 1.592], [1.251, 5.858, 3.364], [3.502, 6.174, 10.397], [2.792, 3.282, 3.318], [9.481, 6.61, 1.397], [5.788, 1.016, 9.261], [0.139, 3.105, 3.394], [2.205, 3.83, 0.697], [7.849, 2.837, 10.014], [6.693, 6.191, 1.762], [7.782, 10.554, 9.889], [3.962, 5.359, 4.816]], "Ti": [[8.049, 5.468, 0.789], [1.527, 11.111, 5.477]]}}, "structure_relaxed_by_dft": {"cubic_cell_side_angstrom": 11.387, "positions_angstrom": {"La": [[1.887, 10.782, 1.104], [8.117, 11.131, 5.518], [10.85, 3.048, 5.717], [1.589, 6.744, 5.848], [3.442, 1.626, 9.458], [9.816, 2.466, 0.601], [4.305, 3.047, 1.483], [4.63, 9.433, 4.159], [9.557, 6.09, 8.492], [5.167, 7.487, 0.097], [8.145, 8.509, 2.489]], "Nb": [[10.853, 6.22, 0.157], [7.159, 8.244, 6.99], [3.142, 9.069, 9.015], [1.146, 4.251, 2.415], [5.339, 11.28, 1.378], [8.828, 9.088, 10.528], [2.193, 7.508, 2.342], [7.403, 2.522, 3.222], [10.555, 0.277, 3.192], [2.832, 3.225, 5.252], [11.1, 9.201, 7.214], [8.931, 2.21, 8.47], [6.317, 3.966, 9.723], [2.158, 4.975, 10.436], [5.335, 5.739, 3.369], [5.928, 10.613, 9.251], [8.51, 5.465, 5.104], [4.897, 5.34, 6.553], [11.329, 0.326, 9.038]], "O": [[8.075, 3.815, 1.503], [5.621, 7.219, 6.85], [1.99, 8.497, 7.696], [6.713, 1.289, 4.339], [11.247, 0.729, 1.437], [1.32, 0.649, 10.183], [9.08, 3.855, 7.644], [6.259, 1.536, 1.622], [10.254, 7.62, 10.4], [10.298, 5.308, 5.666], [1.308, 6.355, 0.792], [5.717, 7.512, 3.541], [0.763, 11.069, 7.376], [6.354, 10.108, 2.451], [11.105, 4.363, 1.12], [2.384, 3.687, 9.181], [10.783, 1.821, 7.833], [8.213, 6.632, 6.609], [11.118, 7.359, 7.367], [9.348, 9.488, 6.742], [3.368, 5.967, 7.259], [8.07, 8.039, 8.712], [9.473, 9.783, 0.659], [5.911, 3.812, 3.064], [9.38, 5.062, 10.76], [0.41, 5.502, 9.87], [3.907, 11.101, 2.584], [7.526, 8.12, 0.085], [5.399, 10.212, 11.195], [1.522, 4.316, 5.892], [7.135, 9.024, 5.221], [9.466, 10.216, 3.48], [3.779, 0.983, 0.366], [9.852, 1.186, 9.984], [3.129, 10.576, 5.557], [2.272, 9.285, 10.586], [10.592, 9.974, 9.148], [4.254, 3.311, 6.435], [2.753, 7.896, 4.127], [3.914, 5.752, 2.127], [0.93, 8.759, 2.067], [8.974, 1.513, 2.596], [8.477, 3.557, 4.462], [6.764, 5.506, 10.606], [0.546, 9.335, 5.545], [1.839, 1.674, 5.618], [4.961, 8.544, 9.313], [6.452, 10.065, 7.493], [8.626, 6.619, 3.784], [3.784, 10.795, 8.651], [4.781, 3.434, 10.562], [10.234, 0.905, 4.971], [6.013, 4.502, 7.996], [1.005, 11.214, 3.632], [7.991, 1.204, 7.354], [6.426, 5.332, 5.151], [3.607, 8.495, 1.621], [1.216, 5.844, 3.375], [3.494, 6.22, 10.32], [2.78, 3.258, 3.29], [9.457, 6.578, 1.406], [5.733, 1.035, 9.244], [0.12, 3.084, 3.361], [2.213, 3.828, 0.666], [7.804, 2.837, 9.987], [6.61, 6.108, 1.726], [7.732, 10.536, 9.857], [3.928, 5.277, 4.802]], "Ti": [[8.036, 5.449, 0.795], [1.511, 11.075, 5.462]]}}, "run_times": ["melt and quench on the learned potential PET-MAD-S 1.6 (with VASP's single points, to correct its pressure), 6 runs (100 to 101 atoms): 6,275 to 9,682 s each on 4 vCPUs (AMD EPYC).", "r²SCAN+rVV10 relaxation in VASP, 6 runs (100 to 101 atoms): 686 to 3,603 s each on 16 vCPUs (AMD EPYC, Intel Xeon).", "r²SCAN response to a field in VASP, 4 runs (100 atoms): 3,274 to 7,006 s each on 16 vCPUs (AMD EPYC, Intel Xeon).", "r²SCAN response to a field in VASP (again, by damped steps, as the Born charges had missed their sum rule), 2 runs (100 atoms): 3,664 to 4,976 s each on 16 vCPUs (AMD EPYC, Intel Xeon).", "r²SCAN+rVV10 force constants in VASP, 4 runs (100 atoms): 517 to 1,656 s each on 16 vCPUs (AMD EPYC).", "r²SCAN+rVV10 elastic constants in VASP, 6 runs (100 to 101 atoms): 755 to 2,667 s each on 16 vCPUs (AMD EPYC, Intel Xeon).", "HSE06 levels in VASP, 4 runs (100 atoms): 306 to 668 s each on 16 vCPUs (AMD EPYC).", "r²SCAN optical spectrum in VASP, 4 runs (100 atoms): 534 to 1,820 s each on 16 vCPUs (AMD EPYC)."]}